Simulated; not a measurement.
{"formula": "Zr3Fe2Rh", "space_group": "P4/mmm", "property": "magnetic moments under pressure", "method": {"name": "r²SCAN, from cells of slightly less and more volume with the shape and atoms relaxed, at 0 K", "program": "dft", "known_error": "In our tests of r²SCAN on three strongly magnetic metals, the net moment's fall with pressure was within 12% of the measured one in two of them, but three times too small in YFe₂, and in 29 crystals whose d ln m/d ln V was 1 or more, another meta-GGA found no magnetic order in half, and typically differed by a factor of two in the rest."}, "notes": ["The remaining notes are on the crystal's structure and ground state.", "r²SCAN puts the magnetic metals Cr, Fe and Co too low in energy beside many of their compounds, so one that has been made can seem unstable, most of all where that element is among its competing phases.", "r²SCAN can give a metal moments that are too large, or that the real one lacks, and can choose the wrong order."], "structure": {"cell": {"a": 3.222, "c": 9.722}, "sites": [["Zr", "1a", 0, 0, 0], ["Zr", "2g", 0, 0, 0.3253], ["Fe", "2h", 0.5, 0.5, 0.1695], ["Rh", "1d", 0.5, 0.5, 0.5]], "relaxed_in": "r²SCAN", "starting_structure": "a calculated one from the Alexandria database"}, "values": {"log_moment_slope_with_log_volume": 3.32, "hydrostatic_bulk_modulus_GPa": 132}, "ground_state": {"method": "r²SCAN", "program": "dft", "energy_above_hull_meV_per_atom": 70, "magnetic_order": "ferromagnetic"}, "notes_on_the_results": {"notes": ["With 2% less and more volume (steps of 0.02 in ln V), and the shape and atoms relaxed, in the same magnetic order, the pressure changes by +2.82 and −2.47 GPa, which is a bulk modulus of 132 GPa. Each 1% of volume changes a by 0.33% and c by 0.33%.", "The integral of the spin density's size, which is 0.95 μB per atom, changes by −6.21% when squeezed and by +7.08% when stretched, so d ln m/d ln V is 3.32. The net moment changes by −0.052 and +0.092 μB per formula unit."]}, "run_times": {"this_property": ["r²SCAN relaxation in a fixed cell, 5 runs (6 atoms, 864 k-points, spin-polarised): from 9 s (2 steps) to 28 s (3 steps) on 16 vCPUs, summing to 1.8 min."]}}